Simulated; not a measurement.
{"formula": "BaCo2Sn2O7", "space_group": "C2/m", "property": "band gap and magnetic moments under pressure", "method": {"name": "r²SCAN+U (U = 2.3 eV on Co), from cells of slightly less and more volume with the shape and atoms relaxed, at 0 K", "program": "dft", "known_error": "In our tests of r²SCAN on nine mostly stiff crystals without moments, the gap's dE/d ln V was on average 1.0 eV from the measured one and its dE/dP 7 meV per GPa, though a soft crystal's error per GPa can be many times that, and those tests say nothing of a magnet's slopes."}, "notes": ["The slopes leave out spin–orbit coupling, which can change them.", "The remaining notes are on the crystal's structure and ground state.", "In our tests on oxides, the gap in r²SCAN with a U missed measured ones by 0.5 eV on average, and was about as often too wide as too narrow.", "r²SCAN+U can choose the wrong magnetic order, or give one to a crystal that really has none.", "With a U, an order of the d orbitals can distort a crystal far more than it really does."], "values": {"gap_slope_with_pressure_meV_per_GPa": 38.5, "gap_slope_with_log_volume_eV": -6.17, "least_direct_gap_slope_with_log_volume_eV": -6.17, "log_moment_slope_with_log_volume": 0.1, "hydrostatic_bulk_modulus_GPa": 160}, "structure": {"cell": {"a": 5.888, "b": 5.899, "c": 9.079, "beta": 108.89}, "sites": [["Ba", "2a", 0, 0, 0], ["Co", "4h", 0, 0.2476, 0.5], ["Sn", "4i", 0.3827, 0, 0.7651], ["O", "2b", 0, 0.5, 0], ["O", "4i", 0.2668, 0, 0.5269], ["O", "8j", 0.1266, 0.2485, 0.7565]], "relaxed_in": "r²SCAN+U (U = 2.3 eV on Co)", "starting_structure": "a calculated one from the Alexandria database"}, "ground_state": {"method": "r²SCAN+U", "program": "dft", "energy_above_hull_meV_per_atom": 49, "band_gap_eV": 1.5, "band_gap_with_spin_orbit_eV": 1.5, "magnetic_order": "antiferromagnetic"}, "notes_on_the_results": {"notes": ["With 2% less and more volume (steps of 0.02 in ln V), and the shape and atoms relaxed, in the same magnetic order, the pressure changes by +3.34 and −3.07 GPa, which is a bulk modulus of 160 GPa. Each 1% of volume changes a by 0.31%, b by 0.31% and c by 0.38%, and the angles too.", "The r²SCAN+U gap changes by +125 meV when squeezed and by −122 meV when stretched, so dE/d ln V is −6.17 eV and dE/dP is 38.5 meV per GPa.", "The gap stays direct, so the least direct gap has nearly the same slope.", "The integral of the spin density's size, which is 0.48 μB per atom, changes by −0.20% when squeezed and by +0.19% when stretched, so d ln m/d ln V is 0.10.", "The remaining notes are on the crystal's structure and ground state.", "The crystal's structure is within 0.1 Å of space group I4/mmm.", "The crystal's relaxation began in space group I4/mmm with 12 atoms in the primitive cell, and didn't keep that symmetry."]}, "run_times": {"this_property": ["r²SCAN+U relaxation in a fixed cell, 7 runs (24 atoms, 144 k-points, spin-polarised): from 35 s (1 step) to 2.1 min (5 steps) on 16 vCPUs (AMD EPYC), summing to 9.5 min.", "r²SCAN+U single point with band energies, 3 runs (24 atoms, 144 k-points, bands at 59 k-points, spin-polarised): 35 to 45 s each on 16 vCPUs (AMD EPYC), summing to 2.0 min.", "Together these used 3.1 vCPU-hours."]}}